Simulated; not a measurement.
{"formula": "Sr3ZnIrO6", "space_group": "C2/c", "property": "magnetic ordering temperature, exchange couplings and magnons", "method": {"name": "r²SCAN fit to collinear orders' energies, with a classical Monte Carlo", "program": "The DFT code and UppASD 6.0.2", "known_error": "On insulators in our tests, it came within a quarter of the measured ordering temperature for 8 of 17, and was mostly too high."}, "notes": ["These values belong to the calculated collinear order, which may well not be the real one, and another order would have others.", "The couplings are from the energies of collinear orders, with the relaxed crystal held. 20 runs were made, in cells of up to 88 atoms. The k-meshes have 18 to 36 points.", "The Curie–Weiss temperature is much rougher than an ordering temperature, and can have the wrong sign where couplings compete.", "A coupling's neighbours are the number of such pairs that an atom of its first site has, on average.", "With the same couplings, quantum spins S would have mean-field and Curie–Weiss temperatures (S + 1)/S times as large as these classical ones.", "The values leave out spin–orbit coupling.", "The remaining notes are on the crystal's structure and ground state.", "The ground state's two gaps alone don't show whether spin–orbit coupling has inverted the bands.", "The magnetic orders were compared without spin–orbit coupling, which is strong on Ir, and can change which is lowest.", "r²SCAN can choose the wrong magnetic order, or give one to a crystal that really has none."], "caution": "Some of these results are doubtful; see the notes after them.", "values": {"curie_temperature_K": 25, "mean_field_temperature_K": 40, "curie_weiss_temperature_K": 40, "model_keeps_the_order": true, "magnon_bandwidth_meV": 38, "spin_wave_stiffness_meV_Å2": 81, "exchange_stiffness_pJ_per_m": 0.22, "mean_spins_with_what_they_induce_μB": {"Ir": 1.0}, "chief_couplings": [{"pair": "Ir–Ir", "distance_Å": 5.64, "neighbours": 2, "J_meV": 3.61}, {"pair": "Ir–Ir", "distance_Å": 5.82, "neighbours": 4, "J_meV": 0.49}, {"pair": "Ir–Ir", "distance_Å": 6.59, "neighbours": 2, "J_meV": 0.51}, {"pair": "Ir–Ir", "distance_Å": 6.75, "neighbours": 2, "J_meV": 0.5}, {"pair": "Ir–Ir", "distance_Å": 9.26, "neighbours": 2, "J_meV": -0.4}]}, "structure": {"cell": {"a": 9.487, "b": 9.603, "c": 6.589, "beta": 92.93}, "sites": [["Sr", "4e", 0, 0.1136, 0.25], ["Sr", "8f", 0.1803, 0.4316, 0.3852], ["Zn", "4e", 0, 0.7466, 0.25], ["Ir", "4c", 0.25, 0.25, 0], ["O", "8f", 0.0562, 0.3446, 0.0266], ["O", "8f", 0.1287, 0.0898, 0.9029], ["O", "8f", 0.2342, 0.3196, 0.7149]], "relaxed_in": "r²SCAN", "starting_structure": "a calculated one from the Materials Project"}, "measured": ["The measured magnetic order is antiferromagnetic, non-collinear, with k = (0, 1/2, 1), at 1.5 K, by neutron diffraction, on a powder, for the crystal whose published structure has space group R-3c (McClarty et al., arXiv:1610.00038, 2016).", "The measured Néel temperature is about 17 K, by neutron diffraction, on a powder, for the crystal whose published structure has space group R-3c (McClarty et al., arXiv:1610.00038, 2016).", "A real order can be non-collinear, or repeat over a longer distance than any of the few arrangements that are calculated."], "ground_state": {"method": "r²SCAN", "program": "dft", "energy_above_hull_meV_per_atom": 0, "magnetic_order": "ferromagnetic"}, "notes_on_the_results": {"notes": ["They are fitted to E = −Σ J e·e over pairs of unit vectors, so a positive J favours parallel spins. There are 7 couplings, out to 9.3 Å, which take in those of longer bonds. Of the couplings, 2 are too small to tell from none, and taken as none. The fit misses the energies by 0.15 meV per spin, where those energies span 9.5 meV per spin. So large a misfit could hide weak couplings that matter, so the results are rough.", "All of one atom's couplings add up to: Ir +10.4 meV.", "In the model this order is stable against every small turn, so no spiral, canting or other order lies lower.", "The magnons are from linear spin-wave theory without anisotropy. Their stiffness is the geometric mean of three principal values that run from 48 to 220 meV Å².", "The remaining notes are on the crystal's structure and ground state.", "The crystal's relaxation began in space group R-3c with 22 atoms in the primitive cell, and didn't keep that symmetry.", "Without a U, the gap in r²SCAN of a compound with moments on an open d shell can be several times too narrow."]}, "run_times": {"this_property": ["r²SCAN single point, 20 runs (spin-polarised): from 25 s (44 atoms, 36 k-points) to 3.4 min (88 atoms, 24 k-points) on 16 vCPUs, summing to 43 min.", "UppASD, classical Heisenberg Monte Carlo temperature scan with the model's ground state and spin waves (4 spins and 24 couplings per cell, supercells of some thousands of spins): 24 s on 16 vCPUs (AMD EPYC).", "Together these used 12 vCPU-hours."]}}